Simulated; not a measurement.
{"formula": "K2CaSnSe4", "space_group": "I-42m", "property": "orbital make-up of the electronic states", "method": {"name": "r²SCAN+rVV10, with Löwdin's projections of the states", "program": "our DFT code", "known_error": "In our tests on 61 crystals, our DFT code and VASP agreed within 0.05 eV on a centre and 1 point on a share nine times in ten, but another choice of orbitals often changes a share by 10 to 60% of itself, and typically moves a centre by 0.1 eV, or by 0.3 for an early metal's d and 0.7 for a metal's p."}, "notes": ["Our DFT code projects the states on free atoms' orbitals, made orthogonal by Löwdin's method, and our own script averages over energy, so counts and shares are approximate.", "A shell's centre is the mean energy of the middle 80% of its filled states, over all its element's atoms, and its marks are the means around their 10% and 90% points. Its count includes its share of the bonds, so a formally empty shell has one too.", "Energies are from the valence-band top, and states are counted down to −17 eV. A shell may have gaps between its marks, so its centre is a mean and needn't be a level. Weight in a distant band can pull a mark far out, and the centre too.", "The shares of the highest filled and the lowest empty state are means over any states that are degenerate with them. Those within 0.3 eV can differ, since a flatter band nearby can outweigh that state.", "The rest of the states lies in shells that aren't named, such as most elements' outer s, or in no orbital, as between the atoms. At the lowest empty state it is so large that the named shells are a poor description. Most metals' empty p shells aren't projected on, so their neighbours' counts and shares take in part of that weight.", "The empty d shell of Ca is projected on for the shares, and not for the counts.", "The d shell of Ca is wide enough to take in part of the neighbours' states, so its weight in the filled states can be too high.", "These states are calculated without spin–orbit coupling, which would split Se 4p and Sn 5p.", "The remaining notes are on the crystal's structure and ground state.", "The gap in r²SCAN+rVV10 is typically 20 to 30% too narrow, by our tests."], "values": {"filled_shells": {"K 3p": {"electrons_per_atom": 6.0, "centre_eV": -13.03, "lower_mark_eV": -13.2, "upper_mark_eV": -12.7}, "Sn 5s": {"electrons_per_atom": 1.2, "centre_eV": -7.3, "lower_mark_eV": -12.4, "upper_mark_eV": -5.9}, "Sn 5p": {"electrons_per_atom": 2.1, "centre_eV": null, "lower_mark_eV": null, "upper_mark_eV": -1.8}, "Se 4p": {"electrons_per_atom": 4.9, "centre_eV": -1.28, "lower_mark_eV": -3.3, "upper_mark_eV": -0.3}}, "shares_within_0.3_eV_of_the_valence_band_top_percent": {"Se 4p": 95, "Ca 3d": 2, "the rest": 3}, "shares_within_0.3_eV_of_the_conduction_band_bottom_percent": {"Se 4p": 42, "Sn 5s": 23, "Ca 3d": 6, "the rest": 28}, "shares_of_the_highest_filled_state_percent": {"Se 4p": 99, "the rest": 1}, "shares_of_the_lowest_empty_state_percent": {"Se 4p": 33, "Sn 5s": 17, "Ca 3d": 6, "the rest": 44}}, "structure": {"cell": {"a": 7.968, "c": 7.231}, "sites": [["K", "4c", 0, 0.5, 0], ["Ca", "2a", 0, 0, 0], ["Sn", "2b", 0, 0, 0.5], ["Se", "8i", 0.1794, 0.1794, 0.2846]], "relaxed_in": "r²SCAN+rVV10", "starting_structure": "a calculated one from the Alexandria database"}, "ground_state": {"method": "r²SCAN+rVV10", "program": "our DFT code", "energy_above_hull_meV_per_atom": 32, "magnetic_order": "none"}, "notes_on_the_results": {"notes": ["Part of Sn 5p lies far down, among the s bands, which pull its lower mark down to −11.6 eV, and can pull its centre too, which comes out at −4.43 eV, so neither is given as a value.", "The highest energy at which K 3p holds most of the states is −12.80 eV, and the next band begins 0.15 eV above that."]}, "run_times": {"this_property": ["Our DFT code, r²SCAN+rVV10 single point with density of states, 2 runs (8 atoms, 5×5×5 k-mesh, 11×11×11 k-mesh for the density of states): 30 to 42 s each on 16 vCPUs (Intel Xeon).", "Of these, the runs added for the analysis of the shells (methods run: r²SCAN+rVV10) used 11 vCPU-minutes.", "Of these, the runs added for the analysis of the band edges (methods run: r²SCAN+rVV10) used 8.0 vCPU-minutes.", "A calculation may also rest on runs that weren't added for it."]}}